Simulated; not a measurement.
{"formula": "Sc4Cu3Au", "space_group": "Pmmm", "property": "optical response and colour of a metal", "method": {"name": "r²SCAN", "program": "dft", "known_error": "In our tests on 21 metals, its reflectance near 633 nm missed the measured one by 4 percentage points in the median, but by 19 to 28 in copper, TiN and AuAl₂, and in an earlier test by 38 in VN."}, "notes": ["The spectrum is that of independent particles, without local fields or spin–orbit coupling. The free electrons' damping isn't calculated, but taken as 0.1 eV. The transitions between bands are smeared by 0.1 eV, and their lifetimes, which would smooth peaks and dips, are left out.", "A reflectance is a flat surface's at normal incidence, and the colour is that of its mirror reflection in daylight. They and ε are means over polarisations. The film is free-standing and has that mean ε, and the sunlight is AM1.5G. The sphere is far smaller than the wavelength, and a value for a range is a mean over photon energy. The dip is the lowest clear local minimum from 390 to 750 nm, and its place is only rough.", "r²SCAN puts the filled d bands of Cu too high, so any transitions from them begin too low, in a true metal by some tenths of an eV.", "The lowest plasmon is taken as the first energy at which ε₁ rises through zero with an ε₂ under 2, or under 5 if that zero is sharp. The strongest peak of energy loss can lie far higher. Over 8 eV ε₁ often grazes zero, so the plasmon can be many eV wide, and another zero could have counted. Its energy hasn't been tested against measurement."], "structure": {"cell": {"a": 3.301, "b": 4.628, "c": 9.224}, "sites": [["Sc", "1a", 0, 0, 0], ["Sc", "1c", 0, 0, 0.5], ["Sc", "2r", 0, 0.5, 0.2417], ["Cu", "1f", 0.5, 0.5, 0], ["Cu", "2s", 0.5, 0, 0.2463], ["Au", "1h", 0.5, 0.5, 0.5]], "relaxed_in": "r²SCAN", "starting_structure": "a calculated one from the Alexandria database"}, "values": {"unscreened_plasma_energy_of_free_electrons_eV": 4.95, "least_unscreened_plasma_energy_over_polarisations_eV": 4.74, "polarisation_of_plasmon_and_onset": "along a", "lowest_plasmon_eV": 12.66, "interband_onset_eV": null, "reflectance_percent": {"450 nm": 29, "550 nm": 36, "633 nm": 48, "650 nm": 51}, "permittivity_at_633_nm": {"ε1": -3.1, "ε2": 6.8}, "dip_in_reflectance": {"wavelength_nm": 480, "reflectance_percent": 27}, "interband_ε2": {"0.5 eV": 72, "0.75 eV": 31, "1 eV": 13, "1.25 eV": 8.1, "1.5 eV": 7.3, "2 eV": 6.4, "3 eV": 7.5, "5 eV": 9.4}, "plasmonic_quality_−ε1/ε2_at_633_nm": 0.46, "colour_CIELAB": {"L*": 67, "a*": 9, "b*": 12, "C*": 15}, "sunlight_absorbed_by_an_opaque_piece_percent": 40, "daylight_through_a_10_nm_film_percent": 55, "width_of_hyperbolic_range_eV": 0.0, "absorption_of_a_small_sphere_in_water_um2_per_um3": {"400 to 700 nm": 27, "700 to 1350 nm": 8.8}, "mean_interband_ε2_from_800_to_2500_nm": 21}, "ground_state": {"method": "r²SCAN", "program": "dft", "energy_above_hull_meV_per_atom": 12, "magnetic_order": "none"}, "notes_on_the_results": {"notes": ["The free electrons' plasma energy is 4.95 eV (5.3 along a, 4.7 along b and 4.7 along c). The plasmon is given for light polarised along a, where the crystal conducts best. That polarisation's ε₁ first rises through zero at 2.32 eV, but with an ε₂ of 5.7 that is too damped to count as a plasmon. The lowest zero that is sharp, or has little loss, is the plasmon at 12.66 eV.", "Up to 8 eV, the mean ε₂ of the transitions between bands has a local peak of 9.9 at 5.2 eV. For light polarised along a, the ε₂ of the transitions between bands is already over 1 at 0.3 eV, the lowest energy that is looked at, so no onset is given. A clear window, in which it stays under 1 just above the plasmon, is looked for only where the plasmon lies under 5 eV.", "At 633 nm, depending on the polarisation, it reflects 47% along a, 50% along b and 48% along c, a contrast of 2 points by the unrounded values.", "Between 0.5 and 5 eV, a small sphere of it in water absorbs with its most prominent peak at 2.19 eV, where its cross-section for each volume is 33 μm² per μm³ and ε is −1.3 + 6.2i for the polarisation that absorbs most. By 5 eV that cross-section has risen further, to 41. The sphere's plasmon needs ε₁ near −3.5 and a small ε₂.", "From 5.38 eV to 5.56 eV, ε₁ is negative for one polarisation and positive for another. But to count as hyperbolic it has to be larger in size than ε₂ in both, and no such range is 0.05 eV wide. Within that stretch it comes nearest at 5.48 eV, where ε is −0.33 + 9.7i along a, 0.20 + 8.8i along b and −0.02 + 8.9i along c."]}, "run_times": {"this_property": ["r²SCAN single point with independent-particle optics (8 atoms, 420 k-points, 210-point k-mesh for the optics, 125 bands, k·p interpolation between the k-points): 1.9 min on 4 vCPUs (AMD EPYC)."]}}